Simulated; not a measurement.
{"formula": "RbCoScS3", "space_group": "P2_1/m", "property": "Bader charges", "method": {"name": "r²SCAN, with Bader's analysis of the density", "program": "our DFT code", "known_error": "In our tests on over 100 crystals, our DFT code's and VASP's mean charges of an element differed by 0.01 e in the median, and by about 0.3 e at most, in perchlorates, where our DFT code's match a calculation with all the electrons."}, "notes": ["Sites are numbered by element in the order of the structure's list, and are given only where an element's atoms differ by 0.05 e or more.", "A Bader charge is not an oxidation state: in a salt it's usually smaller, and in an alloy it also counts how the atoms share the space.", "Our own script averages the atoms' charges, and gives any maximum of the density on a bond between two like atoms of a non-metal or metalloid to those atoms.", "The remaining notes are on the crystal's structure and ground state.", "r²SCAN's large moments can open a gap in a chalcogenide or pnictide of Fe, Co or Ni that is really a metal, as FeSe is, though a real gap may also be over twice as wide.", "r²SCAN can choose the wrong magnetic order, or give one to a crystal that really has none."], "structure": {"cell": {"a": 8.808, "b": 3.807, "c": 9.389, "beta": 111.86}, "sites": [["Rb", "2e", 0.2164, 0.25, 0.2405], ["Co", "2e", 0.0813, 0.25, 0.609], ["Sc", "2e", 0.6677, 0.25, 0.134], ["S", "2e", 0.1288, 0.25, 0.8612], ["S", "2e", 0.5231, 0.25, 0.8466], ["S", "2e", 0.8104, 0.25, 0.4555]], "relaxed_in": "r²SCAN", "starting_structure": "a calculated one from the Open Quantum Materials Database"}, "values": {"mean_charges_e": {"Rb": 0.83, "Co": 0.82, "Sc": 1.87, "S": -1.18}, "charges_of_unlike_sites_e": {"S1": -1.21, "S2": -1.29, "S3": -1.03}, "mean_basin_volumes_Å3": {"Rb": 27.3, "Co": 12.0, "Sc": 10.2, "S": 30.4}}, "ground_state": {"method": "r²SCAN", "program": "our DFT code", "energy_above_hull_meV_per_atom": 5, "magnetic_order": "antiferromagnetic"}, "notes_on_the_results": {"notes": ["The basins leave out 4% of the cell, where the density is under 0.001 electrons per bohr³."]}, "run_times": {"this_property": ["Our DFT code, r²SCAN single point with Bader charges (24 atoms, 72 k-points, spin-polarised): 1.8 min on 16 vCPUs (Intel Xeon)."]}}